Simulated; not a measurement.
{"material": "amorphous As₂₉Ge₁₅Se₅₆", "family": "infrared chalcogenide glasses", "design": {"base": "Se", "second": "Ge", "second_percent": 15, "third": "As", "third_percent": 29, "fourth": null, "fourth_percent": 0}, "nominal_atomic_percent": {"As": 29.0, "Ge": 15.0, "Se": 56.0}, "method": "One cell of this glass, which learned potentials quenched from the melt and DFT then relaxed. One cell's values scatter about the glass's. The melts were cooled under a load, which was chosen to bring six trial glasses near their measured densities. So fast a quench leaves more disorder than a real glass has, and the composition may really crystallise or unmix. VASP then calculated the cells in r²SCAN+rVV10 at one k-point, without spin. A cell counts as relaxed if no force is over 0.15 eV/Å. A learned potential proposes how the ions follow a strain or a field, and directions in which it slides are pinned. That can leave one cell's modulus a fifth too high. The moduli are Voigt's averages, an upper bound. Neighbours are counted within 0.4 Å of the sum of their covalent radii but not across four-membered rings, and their means are over the atoms. The mean bond length averages each kind of bond's median. The formation energy is from the elements' crystals and molecules, whose runs had their own cutoff and k-meshes, with no correction. The electrons' responses are plain r²SCAN's. The spectrum is of independent electrons on a finer mesh, with the empty bands raised by HSE06's shift. Tauc's line is fitted where α is 100,000 to 400,000 per cm. The index is at 1550 nm, from that spectrum alone. The index leaves out the defects' absorption, below the Tauc gap or under 0.25 eV in r²SCAN. A nearly gapless cell's index can be a fifth from the others'.", "check_against_measurements": {"summary": "Against measurements on chalcogenide films and glasses, this method's mean error, and its root-mean-square error in a change, were: density 3% low and 4% (32 cases, and 1 with no value); Young's modulus 14% low and 20% (32 cases); index 7% high and 11% (18 cases); dielectric constant κ 4% high and 24% (8 cases, and 2 with no value); Tauc gap 22% low and 29% (27 cases). Over amorphous materials of all sorts, they were 1% high and 2% for 50 bond lengths, and 1% high and 13% for 53 coordination numbers. Between like materials the Tauc gap did no better than predicting no change. There were too few cases to judge dielectric constant κ. No formation energy or thermal conductivity was compared.", "properties": {"density": {"bar": "met", "least_change_taken_as_resolved": "10%"}, "Young's modulus": {"bar": "missed, with an error in a change of 20%, against a bar of 13% and 44% for predicting no change", "least_change_taken_as_resolved": "22%"}, "refractive index": {"bar": "missed, with an error in a change of 11%, against a bar of 3.5% and 22% for predicting no change", "least_change_taken_as_resolved": "13%"}, "mean bond length": {"bar": "missed, with an error in a change of 2.7% among films, against a bar of 2% and 22% for predicting no change", "least_change_taken_as_resolved": "4%"}, "mean coordination number": {"bar": "missed, with an error in a change of 13% (15% among films), against a bar of 10% and 69% for predicting no change", "least_change_taken_as_resolved": "17%"}}, "failed": {"Tauc gap, between like materials": "an error in a change of 29%, against a bar of 9% and 24% for predicting no change"}}, "atoms_in_the_cell": {"As": 30, "Ge": 15, "Se": 57}, "density_g_per_cm3": 4.299, "youngs_modulus_gpa": 16.787, "mean_coordination": 2.608, "mean_bond_length_angstrom": 2.418, "formation_energy_ev_per_atom": -0.098, "bulk_modulus_gpa": 12.856, "shear_modulus_gpa": 6.545, "failures": [], "structure_from_the_learned_potential": {"cubic_cell_side_angstrom": 14.477, "positions_angstrom": {"As": [[4.621, 11.317, 0.152], [5.374, 9.369, 1.661], [4.436, 8.144, 5.451], [7.236, 4.614, 8.412], [4.907, 4.113, 1.783], [9.524, 0.178, 3.207], [1.024, 7.72, 6.445], [12.302, 2.492, 9.154], [0.757, 13.747, 0.132], [9.893, 14.432, 6.736], [5.914, 9.942, 6.557], [6.956, 2.841, 0.969], [0.903, 5.275, 6.281], [13.387, 5.193, 4.809], [3.704, 8.117, 13.161], [9.651, 3.947, 3.985], [2.788, 1.68, 5.538], [11.606, 4.578, 12.048], [1.813, 12.32, 8.202], [0.676, 6.015, 1.618], [2.085, 13.335, 11.305], [13.363, 0.527, 13.632], [10.878, 2.204, 2.679], [4.222, 1.116, 3.521], [11.777, 11.509, 7.764], [0.474, 4.106, 3.234], [9.538, 3.672, 10.959], [3.641, 1.135, 9.019], [7.305, 12.815, 8.083], [0.236, 1.833, 11.944]], "Ge": [[13.822, 11.941, 1.091], [10.038, 7.503, 3.585], [14.274, 9.827, 8.859], [1.335, 13.524, 3.506], [13.058, 8.356, 1.533], [7.507, 2.937, 3.382], [4.491, 4.114, 10.664], [7.99, 10.689, 14.284], [2.041, 4.992, 12.318], [12.644, 3.094, 5.915], [8.843, 6.642, 11.45], [8.233, 14.149, 1.148], [7.681, 9.712, 9.626], [10.896, 12.743, 13.735], [8.8, 7.698, 6.378]], "Se": [[13.751, 9.889, 14.332], [9.399, 5.531, 9.317], [6.263, 11.448, 12.869], [11.052, 6.941, 12.202], [11.617, 12.749, 1.512], [8.197, 0.57, 8.362], [6.09, 0.635, 0.823], [12.919, 4.658, 10.034], [12.617, 13.233, 12.171], [7.876, 11.881, 1.832], [12.928, 6.166, 0.65], [14.132, 2.29, 7.627], [5.463, 9.505, 8.853], [12.332, 10.615, 9.952], [8.028, 4.676, 12.527], [10.055, 10.604, 13.127], [8.116, 8.72, 4.354], [14.184, 11.212, 6.893], [4.677, 0.895, 6.848], [8.819, 12.275, 6.28], [5.624, 5.882, 9.573], [3.18, 2.443, 1.793], [7.398, 8.531, 0.592], [10.94, 6.921, 5.716], [3.219, 7.457, 7.407], [7.134, 6.004, 6.46], [11.077, 9.271, 2.43], [2.2, 4.334, 10.03], [3.147, 10.029, 4.626], [12.414, 1.335, 4.352], [0.463, 13.836, 9.577], [0.448, 3.674, 13.503], [4.017, 13.308, 9.742], [5.527, 2.015, 10.258], [1.145, 14.364, 5.702], [8.397, 11.925, 10.065], [7.442, 8.51, 11.691], [9.261, 14.428, 13.498], [0.125, 11.498, 3.312], [3.815, 7.674, 1.061], [0.33, 7.907, 3.086], [14.12, 7.541, 8.43], [3.608, 13.349, 2.952], [2.85, 10.363, 13.35], [11.565, 13.748, 8.423], [10.708, 3.085, 7.376], [2.488, 1.038, 12.239], [4.313, 4.626, 12.98], [1.928, 10.405, 9.695], [5.612, 4.164, 4.112], [7.626, 0.857, 4.501], [4.224, 11.584, 6.089], [2.338, 5.188, 4.347], [9.546, 5.601, 2.248], [0.382, 0.639, 2.05], [1.482, 7.274, 12.683], [9.483, 8.868, 8.316]]}}, "structure_relaxed_by_dft": {"cubic_cell_side_angstrom": 14.467, "positions_angstrom": {"As": [[4.664, 11.233, 0.502], [5.612, 9.168, 1.805], [4.597, 8.188, 5.062], [7.186, 4.509, 8.236], [4.844, 4.096, 1.488], [9.41, 0.209, 3.202], [1.048, 7.76, 6.296], [12.165, 2.472, 9.227], [0.741, 13.672, 0.116], [9.931, 14.278, 6.966], [5.915, 10.074, 6.154], [6.941, 2.822, 0.797], [0.783, 5.304, 6.226], [13.259, 5.102, 4.744], [3.656, 8.191, 13.401], [9.634, 3.909, 4.01], [2.56, 1.665, 5.634], [11.523, 4.768, 12.014], [2.009, 12.298, 8.148], [0.709, 5.755, 1.594], [2.285, 13.261, 11.379], [13.395, 0.549, 13.587], [10.856, 2.188, 2.671], [4.083, 1.228, 3.606], [11.58, 11.141, 8.197], [0.375, 3.897, 3.244], [9.504, 3.863, 10.857], [3.622, 1.118, 9.123], [7.031, 12.995, 7.932], [0.374, 1.805, 11.892]], "Ge": [[13.707, 11.911, 1.037], [10.198, 7.47, 3.934], [0.148, 9.868, 8.902], [1.255, 13.491, 3.506], [13.107, 8.277, 1.575], [7.478, 3.048, 3.224], [4.482, 4.206, 10.545], [7.935, 10.682, 14.178], [2.075, 5.028, 12.337], [12.535, 3.04, 5.944], [8.791, 6.858, 11.261], [8.163, 14.151, 1.114], [7.764, 9.938, 9.49], [10.818, 12.794, 13.652], [8.752, 7.507, 6.796]], "Se": [[13.58, 9.85, 14.296], [9.322, 5.733, 9.151], [6.02, 11.426, 12.989], [11.005, 7.126, 12.11], [11.504, 12.732, 1.46], [8.059, 0.71, 8.231], [6.0, 0.622, 0.85], [12.875, 4.654, 10.001], [12.608, 13.257, 12.141], [7.936, 11.847, 1.771], [12.972, 6.127, 0.602], [13.989, 2.211, 7.69], [5.794, 9.206, 8.35], [12.727, 10.469, 10.204], [7.918, 4.896, 12.325], [9.92, 10.722, 12.879], [8.31, 8.698, 4.658], [0.141, 11.215, 6.958], [4.515, 0.919, 6.866], [8.664, 12.281, 6.305], [5.549, 5.876, 9.287], [3.091, 2.453, 1.783], [7.521, 8.48, 0.485], [11.018, 6.821, 6.039], [3.343, 7.293, 6.943], [7.128, 5.602, 6.188], [11.238, 9.204, 2.674], [2.154, 4.375, 10.038], [3.172, 10.019, 4.304], [12.317, 1.258, 4.393], [0.638, 13.787, 9.721], [0.516, 3.64, 13.496], [4.265, 13.385, 9.92], [5.534, 2.109, 10.224], [0.993, 14.274, 5.714], [7.872, 12.202, 10.077], [7.3, 8.662, 11.475], [9.183, 0.024, 13.45], [0.075, 11.444, 3.238], [4.025, 7.494, 1.24], [0.538, 7.776, 2.924], [14.463, 7.571, 8.459], [3.562, 13.457, 2.973], [2.695, 10.319, 14.001], [11.146, 13.37, 8.904], [10.603, 3.023, 7.423], [2.579, 1.021, 12.36], [4.389, 4.744, 12.87], [2.294, 10.447, 9.721], [5.676, 4.495, 3.743], [7.53, 0.998, 4.443], [3.936, 11.518, 6.003], [2.29, 4.895, 4.371], [9.722, 5.691, 2.411], [0.283, 0.588, 2.017], [1.463, 7.265, 12.88], [9.821, 9.293, 8.559]]}}, "run_times": ["melt and quench on a learned NEP in LAMMPS, and an anneal on PET-MAD-S 1.6, 6 runs (98 to 102 atoms): 907 to 1,122 s each on 4 vCPUs (AMD EPYC).", "r²SCAN+rVV10 relaxation in VASP, 6 runs (98 to 102 atoms): 944 to 2,457 s each on 16 vCPUs (AMD EPYC).", "r²SCAN response to a field in VASP, 4 runs (98 to 102 atoms): 825 to 2,356 s each on 16 vCPUs (AMD EPYC, Intel Xeon).", "r²SCAN+rVV10 force constants in VASP, 4 runs (98 to 102 atoms): 440 to 647 s each on 16 vCPUs (AMD EPYC).", "r²SCAN+rVV10 elastic constants in VASP, 6 runs (98 to 102 atoms): 683 to 1,342 s each on 16 vCPUs (AMD EPYC).", "HSE06 levels in VASP, 4 runs (98 to 102 atoms): 202 to 253 s each on 16 vCPUs (AMD EPYC).", "r²SCAN optical spectrum in VASP, 4 runs (98 to 102 atoms): 419 to 644 s each on 16 vCPUs (AMD EPYC, Intel Xeon)."]}